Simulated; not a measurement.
{"formula": "CoInSn", "space_group": "Fddd", "property": "magnetic moments under pressure", "method": {"name": "r²SCAN, from cells of slightly less and more volume with the shape and atoms relaxed, at 0 K", "program": "dft", "known_error": "In our tests of r²SCAN on three strongly magnetic metals, the net moment's fall with pressure was within 12% of the measured one in two of them, but three times too small in YFe₂, and in 29 crystals whose d ln m/d ln V was 1 or more, another meta-GGA found no magnetic order in half, and typically differed by a factor of two in the rest."}, "notes": ["The values leave out spin–orbit coupling.", "The remaining notes are on the crystal's structure and ground state.", "r²SCAN puts the magnetic metals Cr, Fe and Co too low in energy beside many of their compounds, so one that has been made can seem unstable, most of all where that element is among its competing phases. r²SCAN puts grey tin, the reference for Sn, about 0.1 eV per atom too far below white tin, the metal (against the real difference in Mehl et al., arXiv:2010.07168). So a metal's formation energy can be about 0.1 eV too high for each Sn atom, as our fit to measured intermetallics also finds, with a wide scatter. That changes its energy above the hull only where elemental Sn is a competing phase."], "caution": "The crystal's structure or ground state is in some doubt; see the notes after the results.", "values": {"log_moment_slope_with_log_volume": 8.58, "hydrostatic_bulk_modulus_GPa": 72.9}, "structure": {"origin_choice": 2, "cell": {"a": 5.164, "b": 9.57, "c": 17.763}, "sites": [["Co", "16g", 0.125, 0.125, 0.2527], ["In", "16f", 0.125, 0.2836, 0.125], ["Sn", "16g", 0.125, 0.125, 0.54]], "relaxed_in": "r²SCAN", "starting_structure": "a calculated one from the Alexandria database"}, "ground_state": {"method": "r²SCAN", "program": "dft", "energy_above_hull_meV_per_atom": 92, "magnetic_order": "antiferromagnetic"}, "notes_on_the_results": {"notes": ["With 2% less and more volume (steps of 0.02 in ln V), and the shape and atoms relaxed, in the same magnetic order, the pressure changes by +1.61 and −1.30 GPa, which is a bulk modulus of 72.9 GPa. Each 1% of volume changes a by 0.36%, b by 0.37% and c by 0.27%.", "The integral of the spin density's size, which is 0.38 μB per atom, changes by −18.53% when squeezed and by +15.78% when stretched, so d ln m/d ln V is 8.58.", "The remaining notes are on the crystal's structure and ground state.", "DFT often gives a metal weak moments that the real one lacks, so this one's may not be real."]}, "run_times": {"this_property": ["r²SCAN relaxation in a fixed cell, 8 runs (12 atoms, 480 k-points, spin-polarised): from 68 s (2 steps) to 2.5 min (3 steps) on 16 vCPUs (Intel Xeon), summing to 14 min."]}}